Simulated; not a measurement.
{"formula": "AgCuAl2S4", "space_group": "I-42m", "property": "point defect", "of": {"defect": "Al vacancy"}, "method": {"name": "r²SCAN supercell at one k-point, searched from several starting structures in PBEsol, corrected for its size, and set against HSE06's band edges", "program": "VASP 6.6.1, with our DFT code for the band edges and the permittivity, and pydefect 0.10.1 for the correction"}, "notes": ["Charges from +1 to −3 were calculated, in a supercell of 48 atoms whose images lie 10.1 Å apart. There, at one mean-value k-point, away from Γ, VASP relaxed 28 defect structures with PBEsol, and then, with r²SCAN, the best at each charge that the defect held. A relaxation stops, often at its first step in the second functional, once it is predicted to gain under 4 meV more in the first or 8 meV in the second, and that gain is counted. One that runs out of steps may have up to 50 meV left. The size correction (after Kumagai and Oba) uses a static permittivity of 7.4 to 7.9 by axis.", "At a charge of −1 or above, the vacancy's holes can bond the anions around it in many ways. So further starting structures brought those anions together, or moved one towards the empty site. The most promising new structures, if any, were also relaxed in r²SCAN, and count where it finds them clearly lower. A still lower one isn't ruled out.", "The remaining notes are on the crystal's structure and ground state.", "r²SCAN puts Cu's and Ag's filled d levels too high, so such a compound's gap is typically 0.6 to 1.1 eV too narrow, and can close."], "caution": "Some of these results are doubtful; see the notes after them.", "structure": {"cell": {"a": 5.307, "c": 11.192}, "sites": [["Ag", "2a", 0, 0, 0], ["Cu", "2b", 0, 0, 0.5], ["Al", "4d", 0, 0.5, 0.25], ["S", "8i", 0.2329, 0.2329, 0.3651]], "relaxed_in": "r²SCAN", "starting_structure": "a calculated one from the Alexandria database"}, "values": {"host_band_gap_eV": 2.58, "stable_charges": null, "transition_levels": [{"charges": "0/-1", "above_valence_band_eV": null, "below_conduction_band_eV": null}, {"charges": "-1/-2", "above_valence_band_eV": null, "below_conduction_band_eV": null}, {"charges": "-2/-3", "above_valence_band_eV": 1.88, "below_conduction_band_eV": 0.69}], "formation_energy_with_fermi_level_at_valence_band_top_eV": {"0": null, "-1": null, "-2": 3.72, "-3": 5.6}, "formation_energy_with_fermi_level_in_mid_gap_eV": null, "growth_for_these_energies": {"favours_the_defect": "most", "chemical_potentials_from_elements_at_0_K_eV": {"Al": -3.27}, "in_equilibrium_with": ["the phases into which the crystal would decompose, in its place", "elemental S", "solid CuAlS₂ from the Materials Project", "solid Cu₃AlS₄ from our own calculations"]}, "opposite_growth": {"chemical_potentials_from_elements_at_0_K_eV": {"Al": -1.65}, "in_equilibrium_with": ["the phases into which the crystal would decompose, in its place", "elemental Ag", "solid AgAlS₂ from the Materials Project", "solid CuAlS₂ from the Materials Project", "solid CuAl₅S₈ from the Materials Project"], "adds_to_formation_energy_eV": 1.62}, "unpaired_electrons": {"0": 3, "-1": 0, "-2": 1, "-3": 0}}, "ground_state": {"method": "r²SCAN", "program": "our DFT code", "energy_above_hull_meV_per_atom": 39, "magnetic_order": "none"}, "notes_on_the_results": {"notes": ["Aligned by the mean electrostatic potential, HSE06's valence-band top lies 0.71 eV below r²SCAN's, and its conduction-band bottom 0.04 eV above r²SCAN's, whose gap is 1.82 eV with the supercell's settings. Unless it is said below, a deep level stays put while those edges move, so its depth changes by that edge's shift.", "It isn't clear whether one of its orbitals shifts with a band edge from r²SCAN to HSE06, which leaves its donor level (between 1.71 and 2.22 eV below the conduction-band bottom) unsettled.", "At a charge of −3, its 4 nearest S (at first 2.28 Å away) move about 0.05 Å outwards. At a charge of −2, with one unpaired electron and 52% of the atoms' spin on four Cu and two S, its 4 nearest S (at first 2.28 Å away) move by under 0.05 Å on average. At a charge of +1, with four unpaired electrons and 56% of the atoms' spin on four Cu and four S, its 4 nearest S (at first 2.28 Å away) move about 0.05 Å inwards.", "At a charge of −1 it or the atoms near it can rearrange, but the best such structure that was found misses being stable by 0.46 eV where it comes nearest: one S atom nearby moves 1.0 Å towards the site, and then has 1 S at 2.22 Å, 1 Al at 2.33 Å and 1 Ag at 2.50 Å, while one other S atom moves 0.5 Å towards the site.", "These energies put the crystal 39 meV per atom above its competing phases of other formulas, so it is taken as level with them, which narrows the chemical potentials' range or fixes them.", "At a charge of +1 the defect can capture an electron from the conduction-band bottom, which frees 1.51 eV. Its luminescence isn't settled, since its level (+1/0) turns on whether one of its orbitals moves with a band edge, which is in doubt, so these numbers are only for information. The atoms then move, by 0.9 amu^½ Å in mass-weighted distance, and give 0.10 eV to phonons, so the emission peaks at 1.41 eV. Of that relaxation, 0.07 eV is the correction for the cell's size, mostly for the ions' polarisation beyond it. The motion and its forces are only those within the cell. They relax too little within the cell for the phonons' energy to be told from noise, but by a classical estimate the band is 0.17 eV wide at half its height at 300 K. As it came, that energy is 35 meV, for a Huang–Rhys factor of 2.8, which is only for information. The two states' parabolas cross 5.1 eV up, which is the classical barrier to capture without light. Any error in HSE06's gap passes into these energies. This capture is at the level (+1/0), 1.06 eV above the valence-band top and 1.51 eV below the conduction-band bottom. That isn't among the levels above, since the state at a charge of 0 misses being stable by 0.19 eV where it comes nearest. In that state, with three unpaired electrons and 58% of the atoms' spin on four Cu and four S, its 4 nearest S (at first 2.28 Å away) move about 0.05 Å inwards.", "The closed shell at a charge of −1 came out unstable beside a stable open one, from whose structure it wasn't started. So a lower form or spin of it may have been missed, and its energy and levels aren't settled. The charge 0 misses being stable by 0.20 eV. But its hole is taken to move with the valence-band top from r²SCAN to HSE06, which adds 0.71 eV, while those at +1 aren't, in much the same structure. So it may be stable, and its energy and levels aren't settled. That charge may be the lowest in mid-gap, so the energy there isn't settled. With the Fermi level at the conduction-band bottom, Cu on Al's site and a distant vacancy of Cu together cost 1.8 eV less, so there this vacancy may turn into such a pair. Whether a charge more positive than 0 is stable isn't known, since that turns on an energy that this method can't give.", "These numbers aren't settled, and are only for information. The charges that came out stable are +1, −2 and −3. With the Fermi level at the valence-band top, the formation energy came out at 1.11 eV at a charge of +1, 2.17 eV at 0 and 3.31 eV at −1. Counted from the valence-band top, the runs put the level (+1/−2) at 0.87 eV. In mid-gap the formation energy came out at 1.14 eV.", "With the Fermi level less than 0.72 eV below the conduction-band bottom its energy is below zero, so it would form until it had pushed the Fermi level back.", "The size correction reaches 2.9 eV, so the energy at a charge of −2 and −3 is less sure. The depth of the level (−2/−3) is nearly all the valence-band top's move to HSE06's and the size correction, so it may in truth be shallow. Each charge's spin was chosen at a k-point that splits degenerate levels, and in PBEsol unless another came close there, so a higher one may be the true one. Only the nearest neighbours are listed, so longer bonds may be left out. HSE06 often makes so wide a gap too narrow, by a few tenths of an eV or, in the widest, by over 2 eV, so levels may lie further from one edge or both than is given, and one just inside the true gap may be missed. The edges' error also passes into the formation energies of charged states, and of those with a shallow or localised carrier."], "on_the_method": {"known_error": "This sort of defect wasn't checked systematically, but donors' levels deeper than 0.1 eV were 0.4 eV from measured ones on average, and anion vacancies' 0.6 eV; formation energies were 0.5 eV off for Schottky and Frenkel pairs, nearly all in halides, and a like calculation of neutral oxygen vacancies was 0.8 eV off."}}, "run_times": {"this_property": ["Our DFT code, r²SCAN single point (8 atoms, 75 k-points): 5 s on 4 vCPUs (Intel Xeon 6975P-C).", "Our DFT code, HSE06 single point with band energies (8 atoms, 75 k-points, bands at 2 k-points): 33 s on 16 vCPUs (AMD EPYC).", "Our DFT code, r²SCAN single point with band energies (8 atoms, 147 k-points, bands at 4 k-points): 4 s on 4 vCPUs (Intel Xeon 6975P-C).", "Our DFT code, r²SCAN DFPT Γ-point phonons, permittivity and Born charges with their ground state (8 atoms, 5×5×5 k-mesh, further k-points of its own for the field's response): 32 s on 16 vCPUs (AMD EPYC).", "pydefect, finite-size charge corrections, 31 runs: 2 to 3 s each on 4 vCPUs, summing to 69 s.", "Its runs, timed or not, include those on the perfect crystal, and any on an element, but not those behind its hull of competing phases."]}}